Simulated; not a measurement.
{"formula": "CrMn2GaC", "space_group": "P4/mmm", "property": "magnetic ground state among collinear orders", "method": {"name": "r²SCAN", "program": "dft", "known_error": "On metals of V to Ni other than oxides and halides in our tests, it told rightly whether a magnet has a net moment or is an antiferromagnet in 82 of 96, made strong magnets' net moments 14% too large on average, and gave moments to 13 of 22 that have no magnetic order. Its competing phases and elements may have used any of our builds. Put on one zero, their energies agreed within 0.13 meV per atom in nine of ten, but about one magnetic run in fifty ended in another state."}, "notes": ["The moments are spins alone, and a site's is that within a sphere whose radius is about 0.4 of its atom's shortest bond.", "r²SCAN puts the magnetic metals Cr, Fe and Co too low in energy beside many of their compounds, so one that has been made can seem unstable, most of all where that element is among its competing phases.", "Plain r²SCAN's moments in the antiferromagnetic metals that we tested were about right where the measured ones are large, but 1 to 2 μB too high where those are about 2 μB or less. Plain r²SCAN also gives moments, small or large, to many metals that have no magnetic order."], "caution": "Some of these results are doubtful; see the notes after them.", "structure": {"cell": {"a": 3.961, "c": 3.872}, "sites": [["Cr", "1a", 0, 0, 0], ["Mn", "2e", 0, 0.5, 0.5], ["Ga", "1c", 0.5, 0.5, 0], ["C", "1b", 0, 0, 0.5]], "relaxed_in": "r²SCAN", "starting_structure": "a calculated one, made by putting other elements into a structure from the Materials Project or the Crystallography Open Database and relaxing it with the learned potential PET-OMat"}, "values": {"magnetic_order": "antiferromagnetic", "kind_of_order_is_decided_in_this_method": true, "net_moment_μB_per_formula_unit": 0.0, "site_moments_μB": {"Mn": [2.95, -2.95]}, "list_of_orders": [{"order": "spins opposed in half of the Cr–Mn pairs at 2.81 Å, none of the Mn–Mn pairs at 2.81 Å and all of the bridged Cr–Cr pairs at 3.96 Å (2.2 μB on Cr)", "energy_meV_per_magnetic_atom": -45}, {"order": "the ground state's order (spins opposed in half of the Mn–Mn pairs at 2.81 Å)", "energy_meV_per_magnetic_atom": -36}, {"order": "spins opposed in half of the Cr–Mn pairs at 2.81 Å, 1/4 of the Mn–Mn pairs at 2.81 Å and all of the bridged Cr–Cr pairs at 3.96 Å (2.2 μB on only half of the Cr)", "energy_meV_per_magnetic_atom": -33}, {"order": "parallel spins (2.2 μB on Cr)", "energy_meV_per_magnetic_atom": 0}, {"order": "Cr opposed to Mn (spins opposed in all of the Cr–Mn pairs at 2.81 Å, none of the Mn–Mn pairs at 2.81 Å and none of the bridged Cr–Cr pairs at 3.96 Å) (2.0 μB on Cr)", "energy_meV_per_magnetic_atom": 52}]}, "ground_state": {"method": "r²SCAN", "program": "dft", "energy_above_hull_meV_per_atom": 11}, "notes_on_the_results": {"notes": ["By their coarse meshes of k-points, the list's energies can be several meV off.", "The crystal's relaxation began in space group P4/mbm with 10 atoms in the primitive cell, and ended within 0.03 Å of the higher symmetry of space group P4/mmm.", "Spins are opposed in half of the Mn–Mn pairs at 2.80 Å and in all at 3.87 Å. The spins form alternating (111) layers, 2.3 Å apart.", "This is the lowest state found from 20 collinear starts. The list's distances and energies, per Mn, are from rougher runs with fewer k-points, on the structure relaxed from parallel spins. With the two compared states relaxed and with the full k-points, this state lies 68 meV per Mn below parallel spins. The order that is lowest in the list ends 5.8 meV per Mn above this one. The list leaves out further states, from −13.1 up.", "In its magnetic order, a distortion strains the crystal by up to 1.9%, which is averaged out in the structure that is given."]}}